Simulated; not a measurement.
{"formula": "YAu2ZnAl2", "space_group": "P-3m1", "property": "Bader charges", "method": {"name": "r²SCAN, with Bader's analysis of the density", "program": "our DFT code", "known_error": "In our tests on over 100 crystals, our DFT code's and VASP's mean charges of an element differed by 0.01 e in the median, and by about 0.3 e at most, in perchlorates, where our DFT code's match a calculation with all the electrons."}, "notes": ["A Bader charge is not an oxidation state: in a salt it's usually smaller, and in an alloy it also counts how the atoms share the space.", "Our own script averages the atoms' charges, and gives any maximum of the density on a bond between two like atoms of a non-metal or metalloid to those atoms.", "Electrons between the atoms, as in an electride, count as an atom's unless the density has a maximum there.", "The values leave out spin–orbit coupling."], "structure": {"cell": {"a": 4.36, "c": 6.796}, "sites": [["Y", "1a", 0, 0, 0], ["Au", "2d", "1/3", "2/3", 0.2783], ["Zn", "1b", 0, 0, 0.5], ["Al", "2d", "1/3", "2/3", 0.6869]], "relaxed_in": "r²SCAN", "starting_structure": "a calculated one from the Alexandria database"}, "values": {"mean_charges_e": {"Y": 1.78, "Au": -2.53, "Zn": 0.14, "Al": 1.57}, "mean_basin_volumes_Å3": {"Y": 15.9, "Au": 31.5, "Zn": 14.4, "Al": 9.2}}, "ground_state": {"method": "r²SCAN", "program": "our DFT code", "energy_above_hull_meV_per_atom": 76, "magnetic_order": "none"}, "run_times": {"this_property": ["Our DFT code, r²SCAN single point with Bader charges (6 atoms, 972 k-points): 14 s on 4 vCPUs (AMD EPYC)."]}}